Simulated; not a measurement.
{"formula": "AcNiTcO6", "space_group": "P312", "property": "band gap", "method": {"name": "HSE06, without phonons or spin–orbit coupling, but for the values that name the coupling", "program": "dft", "known_error": "In our tests on 44 magnetic insulators of 3d metals, HSE06 missed the measured gap, mostly an edge of absorption, by 0.7 eV on average, and was usually too wide."}, "notes": ["The least direct gap is taken within one spin.", "HSE06's band edges were sought on its k-mesh, at points where the ground state's bands lie at or near their edges, and where its own levels pointed to a narrower gap. So a place that symmetry doesn't fix is usually taken from those bands, and is only rough.", "HSE06 can hold up moments and open a false gap in a compound that is really a metal, as many with one d electron or a mixed valence are.", "That is with the moments along c, and is only an estimate, since a magnet's band edges may be other states in the two methods.", "Coordinates of k are in the reciprocal axes of the conventional cell.", "The remaining notes are on the crystal's structure and ground state.", "r²SCAN+U can choose the wrong magnetic order, or give one to a crystal that really has none."], "caution": "The crystal's structure or ground state is in some doubt; see the notes after the results.", "structure": {"cell": {"a": 5.215, "c": 5.225}, "sites": [["Ni", "1a", 0, 0, 0], ["Ac", "1d", "1/3", "2/3", 0.5], ["Tc", "1e", "2/3", "1/3", 0], ["O", "6l", 0.3545, 0.0603, 0.7942]], "relaxed_in": "r²SCAN+U (U = 2.4 eV on Ni)", "starting_structure": "a calculated one from the Alexandria database"}, "values": {"band_gap_eV": 1.27, "gap_type": "indirect, but nearly direct", "valence_top_at": "near k = (0, 0, 0.1)", "conduction_bottom_at": "Γ", "least_direct_gap_eV": 1.29, "least_direct_gap_at": "Γ", "band_gap_with_spin_orbit_eV": 1.26, "sizes_of_the_largest_moments_within_atomic_spheres_μB": {"Ni": 1.68}}, "ground_state": {"method": "r²SCAN+U", "program": "dft", "energy_above_hull_meV_per_atom": 51, "band_gap_eV": 0.46, "band_gap_with_spin_orbit_eV": 0.45, "magnetic_order": "ferromagnetic", "kind_of_order_is_decided_in_this_method": false}, "notes_on_the_results": {"notes": ["At their nearest, the two edges' k-points lie 0.12 Å⁻¹ apart.", "Both edges belong to the majority spin.", "The gap with spin–orbit coupling is HSE06's, less the 0.01 eV that the coupling takes from the gap in r²SCAN+U on this structure.", "The remaining notes are on the crystal's structure and ground state.", "The magnetic order is undecided, since the lowest states are too close to rank with confidence.", "The gap depends on the order: in r²SCAN+U and on the same k-points, another state, with opposed spins and no net moment, has a gap that is 0.11 eV wider."]}, "run_times": {"this_property": ["HSE06 single point with band energies (9 atoms, 4×4×4 k-mesh, bands at 2 k-points, spin-polarised): 28 s on 16 vCPUs (AMD EPYC)."]}}